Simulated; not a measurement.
{"formula": "Yb2RuB6", "space_group": "Pbam", "property": "magnetic ground state among collinear orders", "method": {"name": "r²SCAN", "program": "dft", "known_error": "On compounds of Ce, Yb and the actinides in our tests, it told rightly whether a magnet has a net moment or is an antiferromagnet in 29 of 41, and gave moments to 30 of 43 that have no magnetic order. Its competing phases and elements may have used any of our builds. Put on one zero, their energies agreed within 0.13 meV per atom in nine of ten, but about one magnetic run in fifty ended in another state."}, "notes": ["The moments are spins alone, and a site's is that within a sphere whose radius is about 0.4 of its atom's shortest bond.", "A label such as Yb1 counts that element's sites, in the structure's order.", "The values with spin–orbit coupling rest on a further run, with no atom moved and the spins started along c. All the others leave it out.", "r²SCAN binds trivalent Yb too weakly, by about 0.6 eV for each Yb atom beyond its usual error, and divalent YbCl₂ by 0.4, in our tests against measurement. It also puts Yb's filled 4f levels too high, which narrows the gap of a compound of divalent Yb or closes it.", "r²SCAN can give a metal moments that are too large, or that the real one lacks, and can choose the wrong order."], "caution": "Some of these results are doubtful; see the notes after them.", "values": {"magnetic_order": "antiferromagnetic", "kind_of_order_is_decided_in_this_method": false, "net_moment_μB_per_formula_unit": 0.0, "site_moments_μB": {"Yb1": [0.65, -0.65], "Yb2": [0.51, -0.51], "Ru": [0.03, -0.03]}, "with_spin_orbit": {"sizes_of_spin_moments_μB": {"Yb": {"from": 0.39, "to": 0.52}}}, "without_it_on_the_same_k_points": {"sizes_of_spin_moments_μB": {"Yb": {"from": 0.51, "to": 0.65}}}, "list_of_orders": [{"order": "the ground state's order (spins opposed in none of the Yb1–Yb1 pairs at 3.16 Å, none of the Yb1–Yb2 pairs at 3.43 Å, none at 3.48 Å and all of the Yb1–Yb1 pairs at 3.59 Å)", "energy_meV_per_magnetic_atom": -0.7}, {"order": "parallel spins", "energy_meV_per_magnetic_atom": 0}, {"order": "spins opposed in all of the Yb1–Yb1 pairs at 3.16 Å, half of the Yb1–Yb2 pairs at 3.43 Å, none at 3.48 Å and none of the Yb1–Yb1 pairs at 3.59 Å", "energy_meV_per_magnetic_atom": 2.4}]}, "structure": {"cell": {"a": 9.061, "b": 11.434, "c": 3.593}, "sites": [["Yb", "4g", 0.0577, 0.1303, 0], ["Yb", "4g", 0.1774, 0.4148, 0], ["Ru", "4g", 0.1381, 0.6797, 0], ["B", "4h", 0.0185, 0.2881, 0.5], ["B", "4h", 0.0536, 0.567, 0.5], ["B", "4h", 0.0998, 0.9722, 0.5], ["B", "4h", 0.1301, 0.815, 0.5], ["B", "4h", 0.2089, 0.2352, 0.5], ["B", "4h", 0.2509, 0.0812, 0.5]], "relaxed_in": "r²SCAN", "starting_structure": "a calculated one from the Materials Project"}, "ground_state": {"method": "r²SCAN", "program": "dft", "energy_above_hull_meV_per_atom": 0}, "notes_on_the_results": {"notes": ["By their coarse meshes of k-points, the list's energies can be several meV off.", "The magnetic order is undecided, since the lowest states are too close to rank with confidence. One of them has a net moment of 1.3 μB per formula unit, and the values are for another. Spins are parallel out to 3.48 Å, and opposed in all of the Yb1–Yb1 pairs at 3.59 Å and in all of the Yb2–Yb2 pairs at 3.59 Å. The spins form alternating (001) layers, 3.6 Å apart.", "This is the lowest state found from 54 collinear starts. The list's distances and energies, per Yb, are from rougher runs with fewer k-points, on the structure relaxed from parallel spins. With the full k-points, and relaxed only where that promised a gain, this state lies 1.1 meV per Yb below parallel spins. Relaxing this order promised next to no gain, so its structure is the one to which the parallel start relaxed. The list leaves out further states, from +2.6 up."]}}